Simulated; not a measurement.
{"formula": "YGaF6", "space_group": "Fm-3m", "property": "surface energy and band edges", "of": {"face": "(1 1 0)", "termination": "2 F, with YGaF2 at 1.53 Å beneath it as cut"}, "method": {"name": "r²SCAN on a slab, with HSE06 for the band edges that are marked so", "program": "dft", "known_error": "In our tests on ten faces, ionisation energies were on average 0.4 eV off in HSE06 and 0.8 in r²SCAN, and up to 1.1 and 1.7 too low (MgO), and seven faces' affinities 0.3 and 0.4 eV off on average, and up to 0.9 and 1.2; the surface energy is untested."}, "notes": ["The band edges are the crystal's own, and leave out the face's states in the gap.", "The cut isn't flat, but goes round some atoms.", "The cut breaks 8.6 Ga–F (1.89 Å) bonds per nm², for the two new faces together.", "The slab is bare and stoichiometric. A learned potential (PET-OMat) chose its cut and starting positions, from which r²SCAN relaxed it, with its middle held. A reconstruction may have been missed.", "The remaining notes are on the crystal's structure and ground state.", "The gap of a halide in r²SCAN is typically 25 to 35% too narrow, by our tests."], "caution": "Some of these results are doubtful; see the notes after them.", "structure": {"cell": {"a": 8.111}, "sites": [["Y", "4a", 0, 0, 0], ["Ga", "4b", 0.5, 0.5, 0.5], ["F", "24e", 0.2675, 0, 0]], "relaxed_in": "r²SCAN", "starting_structure": "a calculated one from the Alexandria database", "slab": {"atoms": 48, "thickness_A": 17.2, "surface_cell": {"a": 5.74, "b": 8.11, "gamma": 90.0}}}, "values": {"surface_energy_J_per_m2": 1.24, "ionisation_energy_eV": 11.93, "electron_affinity_eV": 4.32, "ionisation_energy_hse06_eV": 13.16, "electron_affinity_hse06_eV": 4.13, "gap_at_face_eV": 3.72, "filled_surface_states_above_valence_top_eV": 3.07, "empty_surface_states_below_conduction_bottom_eV": 0.82, "tensile_surface_stress_averaged_over_directions_N_per_m": 0.0, "outer_atoms_move_out_from_slab_middle_A": {"F": -0.01}}, "ground_state": {"method": "r²SCAN", "program": "dft", "energy_above_hull_meV_per_atom": 43, "magnetic_order": "none"}, "notes_on_the_results": {"notes": ["The gap is wider than any in our tests, so the band edges may be off by more than in those.", "The surface stress isn't converged with thickness: a thinner slab gives 0.3 N/m.", "Another cut of this face gives 1.31 J/m²."]}, "run_times": {"this_property": ["The learned potential PET-OMat, first guess at the structure, which DFT may not use (8 atoms): 8 s on 4 vCPUs (Intel Xeon).", "The learned potential PET-OMat, screening and relaxations of candidate slabs, 3 runs (at most 128 atoms): from 2.0 min (1 face) to 8.5 min (7 faces) on 16 vCPUs, summing to 13 min.", "r²SCAN relaxation in a fixed cell, 2 runs (24 atoms, 9 k-points, cell with vacuum): 17 s (4 steps) and 21 s (5 steps) on 4 vCPUs (Intel Xeon).", "r²SCAN relaxation in a fixed cell, 8 runs (cell with vacuum): from 10 s (40 atoms, 9 k-points, 5 steps) to 2.7 min (80 atoms, 6 k-points, 12 steps) on 16 vCPUs (Intel Xeon), summing to 5.1 min.", "r²SCAN single point, 13 runs: from 4 s (8 atoms, 108 k-points) to 31 s (40 atoms, 16 k-points, cell with vacuum) on 4 vCPUs, summing to 3.7 min.", "r²SCAN single point, 5 runs (12 k-points, cell with vacuum): from 12 s (48 atoms) to 51 s (80 atoms) on 16 vCPUs, summing to 2.6 min.", "r²SCAN single point with band energies, 5 runs (cell with vacuum): from 18 s (40 atoms, 16 k-points, bands at 17 k-points) to 71 s (80 atoms, 12 k-points, bands at 22 k-points) on 16 vCPUs, summing to 2.7 min.", "r²SCAN single point with band energies (8 atoms, 4×4×4 k-mesh, bands at 1 k-point): 3 s on 4 vCPUs (AMD EPYC).", "HSE06 single point (8 atoms, 4×4×4 k-mesh): 7 s on 16 vCPUs (AMD EPYC).", "HSE06 single point, 4 runs (cell with vacuum): from 10 s (24 atoms, 9 k-points) to 39 s (32 atoms, 6 k-points) on 16 vCPUs, summing to 99 s.", "Together these used 7.0 vCPU-hours.", "These runs were for 5 cuts of its faces together."]}}